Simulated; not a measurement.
{"formula": "Ta4W3", "space_group": "R-3m", "property": "plasma frequency and Fermi velocity", "method": {"name": "r²SCAN", "program": "The DFT code and BoltzTraP2 26.3.1", "known_error": "In our tests on 28 metals, its plasma frequencies missed the measured ones by 13% in the median and were mostly too high, most of all in the magnets Fe and FeSn, at 1.7 and 2.6 times the measured."}, "notes": ["BoltzTraP2 interpolated the bands from 12546 irreducible k-points. The sums over the Fermi surface are at 300 K, without spin–orbit coupling. The plasma frequency is Drude's, unscreened. All electrons are taken to have one mean free path λ, which isn't calculated. Correlations that make electrons heavier are left out."], "caution": "The crystal's structure or ground state is in some doubt; see the notes after the results.", "values": {"plasma_frequency_eV": 7.25, "rms_fermi_velocity_1e5_m_per_s": 6.48, "resistivity_times_mean_free_path_1e-16_ohm_m2": 6.54, "lowest_plasma_frequency_eV": 7.12, "highest_plasma_frequency_eV": 7.32, "resistivity_times_mean_free_path_along_best_axis_1e-16_ohm_m2": 6.42, "resistivity_times_mean_free_path_along_worst_axis_1e-16_ohm_m2": 6.78}, "structure": {"cell": {"a": 4.57, "c": 19.647}, "sites": [["Ta", "6c", 0, 0, 0.2859], ["Ta", "6c", 0, 0, 0.4298], ["W", "3a", 0, 0, 0], ["W", "6c", 0, 0, 0.1426]], "relaxed_in": "r²SCAN", "starting_structure": "a calculated one from the Alexandria database"}, "ground_state": {"method": "r²SCAN", "program": "dft", "energy_above_hull_meV_per_atom": 35, "magnetic_order": "none"}, "notes_on_the_results": {"notes": ["The plasma frequency is 7.32 eV in the ab plane and 7.12 along c, with a root mean square of 7.25. On their own k-mesh, these sums have 0.81 states per eV and atom at the Fermi level.", "The resistivity times λ is 6.42 × 10⁻¹⁶ Ω m² in the ab plane and 6.78 along c, with a harmonic mean of 6.54.", "The remaining notes are on the crystal's structure and ground state.", "Another structure of this formula, one from Alexandria in space group Cm, lies 20 meV per atom below the crystal."]}, "run_times": {"this_property": ["r²SCAN single point with band energies, 2 runs (7 atoms, 392 k-points): 22 s (bands at 213 k-points) and 25 s (bands at 80 k-points) on 4 vCPUs (Intel Xeon).", "r²SCAN single point with band energies, 17 runs (7 atoms, 392 k-points): from 8 s (bands at 512 k-points) to 21 s (bands at 1,793 k-points) on 16 vCPUs, summing to 3.8 min.", "BoltzTraP2, band interpolation and Boltzmann transport, 4 runs (7 atoms, 6 bands): from 9 s (80 irreducible k-points) to 26 s (1,513 irreducible k-points) on 4 vCPUs (AMD EPYC), summing to 59 s.", "BoltzTraP2, band interpolation and Boltzmann transport, 2 runs (7 atoms, 6 bands): 73 s (3,806 irreducible k-points) and 12 min (12,546 irreducible k-points) on 32 vCPUs (AMD EPYC).", "Together these used 8.2 vCPU-hours."]}}